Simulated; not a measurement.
{"reaction": "Zr(NMe2)(OH)3 → Zr(OH)3 + NMe2", "what": "Loss of NMe2 from (dimethylamido)trihydroxozirconium as a radical, in the gas", "ligands": {"NMe2": "dimethylamido", "OH": "hydroxo"}, "about": "Each species is calculated as one uncharged molecule in vacuum, in its lowest form found, whatever its form in a real solid, liquid or vapour. Molecules are chosen to fill series, and some have never been made.", "series": ["Loss of NMe2 from M(NMe2)(OH)3 as a radical, in the gas", "Loss of X from Zr(OH)3X as a radical, in the gas", "Loss of NMe2 from Zr(NMe2)Z3 as a radical, in the gas", "Loss of NMe2 from Zr(NMe2)ₙ(OH)₄₋ₙ as a radical, in the gas"], "method": {"program": "The DFT code, in Gaussian basis sets, with all electrons and scalar relativity (X2C).", "structures": "Shapes, conformers and spins were searched with the learned potential OrbMol-v2. The lowest few of each spin were then relaxed in PBE0-D3(BJ), which also gave the harmonic vibrations. That used x2c-TZVPPall on C and H, and the energies' basis on other atoms.", "energies": "Single points on those structures, each with a search for lower electronic states, in x2c-TZVPPall (quadruple zeta from K on) with added diffuse functions, and with no counterpoise correction. Open shells are unrestricted, and so is a singlet where that lowers it. Each species has the spin that is lowest in ωB97M-V, which is the main method. ωB97M(2) is a double hybrid. Its second-order term can fail badly for a partly filled d shell, above all in the first row.", "CCSD(T)": "On restricted Hartree–Fock orbitals, in x2c-TZVPPall, plus MP2's change on going to x2c-QZVPPall with added diffuse functions. Hf to Hg instead have cc-pwCVTZ-PP and cc-pwCVQZ-PP, with core potentials. The valence is correlated, with any shells just under it, and the rest is frozen. It isn't extrapolated to a complete basis.", "thermal_terms": "An ideal gas at 1 bar, of rigid rotors with PBE0-D3(BJ)'s unscaled harmonic vibrations. The entropy of modes under about 100 cm⁻¹ is damped by Grimme's formula. Only one conformer counts, so entropies and free energies of floppy molecules are rough. All the methods share these terms, and the spin–orbit shift.", "charges_and_bond_orders": "Intrinsic charges and spin populations come from the DFT code's own form of intrinsic atomic orbitals, and bond orders are Wiberg–Mayer indices in similar orbitals.", "spin_orbit_coupling": "Its shift is that of self-consistent two-component PBE0, in a triple-zeta basis with spin–orbit core potentials on heavy atoms. A light degenerate radical has its first-order lowering instead, and a free F, Cl or Br atom has its hydride's shift plus that lowering (an atom's from the DFT code's built-in PBE atom)."}, "check_against_measurements": "This reaction counts as unchecked, as the check had too few cases like it. On 30 measured transition metals' bond enthalpies (nearly all to F, Cl or methyl, and none of them to Zr or Hf), ωB97M-V is off by a mean of 18 kJ/mol (4.8%), and passes the marks that were set beforehand.", "check_of_the_search": "Of 139 random reactions that were searched again, with 2.5 times the effort and other random starts, 0 of 263 species and 2 of 32 saddles came out over 4 kJ/mol lower. The largest fall in a barrier was 41 kJ/mol (13%). The reaction enthalpies moved by a mean of 0.1 kJ/mol (0.04%). That leaves out 1 whose repeat hadn't ended.", "products_less_reactants": {"enthalpy_at_298_K_kJ_per_mol": {"ωB97M-V": 352.6, "PBE0-D3(BJ)": 342.7, "r²SCAN-D4": 334.4, "ωB97M(2)": 356.7, "CCSD(T)": 359.0}, "agreement": "The 5 values agree on its sign. They span 25 kJ/mol, or 7% of ωB97M-V's.", "its_parts_kJ_per_mol": {"ωB97M-V electronic energy": 362.4, "spin–orbit shift": 0.0, "PBE0-D3(BJ) zero-point energy": -11.4, "heating to 298 K": 1.6}, "PBE0-D3(BJ)_entropy_at_298_K_J_per_mol_K": 174, "ωB97M-V_Gibbs_energy_at_1_bar_kJ_per_mol": {"298 K": 301, "500 K": 266, "700 K": 232}, "D3(BJ)_dispersion's_part_of_PBE0's_value_kJ_per_mol": 12.4}, "the_broken_bond_in_PBE0-D3(BJ)": {"ligand": "NMe2", "distances_Å": {"Zr–N": 2.031}, "bond_order": 0.97, "relaxed_force_constant_N_per_m": 302, "ligand's_intrinsic_charge_e": -0.33, "ligand's_Bader_charge_e": -0.57, "electronic_energy_to_part_the_unrelaxed_fragments_kJ_per_mol": 381, "their_relaxation_afterwards_kJ_per_mol": {"the rest": -28, "the ligand": -1}}, "ceilings_on_the_rate": {"method": "A rough ceiling, as no path was searched: the equilibrium constant, times the rate at which the two products would rejoin if every collision of hard spheres 5 Å across did so, and at most kT/h. A barrier to rejoining, a change of spin or the need to line up makes the real rate lower, perhaps by powers of ten. It's the forward rate alone, in the high-pressure limit, so a small molecule at a reactor's pressure can be far slower, and a surface far faster. The rates aren't checked against measurements, and an error of 10 kJ/mol changes one 8-fold at 300 °C. The methods share their entropies, whose error can be tenfold too, and isn't in the spread.", "200 °C": {"log10_of_the_rate_per_s": {"ωB97M-V": -20.0, "PBE0-D3(BJ)": -18.9, "r²SCAN-D4": -18.0, "ωB97M(2)": -20.5, "CCSD(T)": -20.7}, "spread_across_methods_in_powers_of_ten": 2.7, "in_ωB97M-V": {"set_by": "the products' parting", "ΔH_kJ_per_mol": 351, "log10_of_the_prefactor_of_exp(−ΔH/RT)_per_s": 18.7}}, "300 °C": {"log10_of_the_rate_per_s": {"ωB97M-V": -13.3, "PBE0-D3(BJ)": -12.4, "r²SCAN-D4": -11.6, "ωB97M(2)": -13.7, "CCSD(T)": -13.9}, "spread_across_methods_in_powers_of_ten": 2.2, "in_ωB97M-V": {"set_by": "the products' parting", "ΔH_kJ_per_mol": 350, "log10_of_the_prefactor_of_exp(−ΔH/RT)_per_s": 18.5}}, "400 °C": {"log10_of_the_rate_per_s": {"ωB97M-V": -8.6, "PBE0-D3(BJ)": -7.8, "r²SCAN-D4": -7.2, "ωB97M(2)": -8.9, "CCSD(T)": -9.1}, "spread_across_methods_in_powers_of_ten": 1.9, "in_ωB97M-V": {"set_by": "the products' parting", "ΔH_kJ_per_mol": 348, "log10_of_the_prefactor_of_exp(−ΔH/RT)_per_s": 18.4}}}, "species": [{"species": "Zr(NMe2)(OH)3", "name": "(dimethylamido)trihydroxozirconium", "formula": "C2H9NO3Zr", "spin": "singlet", "starts_relaxed": {"by the learned potential": 32, "by DFT, until clearly higher": 1}, "in_PBE0-D3(BJ)": {"bonds_to_the_centre": [{"ligand": "NMe2", "count": 1, "distances_Å": {"Zr–N": 2.031}, "bond_order": 0.97, "relaxed_force_constant_N_per_m": 302, "ligand's_intrinsic_charge_e": -0.33}, {"ligand": "OH", "count": 3, "distances_Å": {"Zr–O": 1.947}, "bond_order": 0.95, "relaxed_force_constant_N_per_m": 293, "ligand's_intrinsic_charge_e": -0.44}], "angles_degrees": {"N–Zr–O": [107, 110], "O–Zr–O": [108, 109, 115]}, "centre's_charge_e": {"intrinsic": 1.62, "Bader": 2.61}, "dipole_moment_D": 0.51, "highest_filled_level_eV": -6.15, "orbital_gap_eV": 5.75, "zero_point_energy_kJ_per_mol": 310.1, "entropy_at_298_K_J_per_mol_K": 464, "strongest_harmonic_infrared_bands_[cm⁻¹,km/mol]": [[219, 231], [346, 200], [678, 355], [2974, 219], [4010, 362]], "atoms_Å": "Zr 0.000 0.000 0.000; C 2.413 1.730 -0.883; N 0.992 1.497 -0.949; C 0.312 2.445 -1.797; H 2.892 1.016 -0.209; H 2.636 2.739 -0.508; H 2.888 1.635 -1.869; H 0.667 2.391 -2.836; H -0.766 2.260 -1.804; H 0.464 3.477 -1.450; O -0.259 -1.505 -1.207; H -0.138 -1.863 -2.081; O 1.112 -0.559 1.487; H 1.369 -1.169 2.171; O -1.743 0.705 0.484; H -2.632 0.613 0.812"}}, {"species": "Zr(OH)3", "name": "trihydroxozirconium", "formula": "H3O3Zr", "spin": "doublet", "⟨S²⟩_in_ωB97M-V": 0.751, "starts_relaxed": {"by the learned potential": 32, "by DFT, until clearly higher": 5}, "in_PBE0-D3(BJ)": {"bonds_to_the_centre": [{"ligand": "OH", "count": 3, "distances_Å": {"Zr–O": 1.923}, "bond_order": 1.01, "relaxed_force_constant_N_per_m": 387, "ligand's_intrinsic_charge_e": -0.42}], "angles_degrees": {"O–Zr–O": [120]}, "centre's_charge_e": {"intrinsic": 1.25, "Bader": 2.1}, "centre's_intrinsic_spin_population": 1.04, "dipole_moment_D": 0.01, "highest_filled_level_eV": -4.51, "orbital_gap_eV": 3.31, "zero_point_energy_kJ_per_mol": 96.0, "entropy_at_298_K_J_per_mol_K": 359, "strongest_harmonic_infrared_bands_[cm⁻¹,km/mol]": [[154, 13], [233, 428], [363, 221], [696, 465], [4019, 615]], "atoms_Å": "Zr 0.000 0.000 0.000; O -0.279 -1.059 1.581; H -0.415 -1.584 2.361; O 1.182 -0.627 -1.381; H 1.764 -0.930 -2.069; O -0.905 1.685 -0.200; H -1.354 2.517 -0.297"}}, {"species": "NMe2", "name": "dimethylaminyl radical", "formula": "C2H6N", "smiles": "C[N]C", "spin": "doublet", "⟨S²⟩_in_ωB97M-V": 0.754}], "run_times": ["search over shapes, conformers and spins, with the learned potential OrbMol-v2, 3 runs (7 to 16 atoms): 11 to 144 s each on 4 vCPUs (AMD EPYC).", "PBE0-D3(BJ) relaxations and vibrations, in the DFT code (16 atoms): 290 s on 8 vCPUs (Intel Xeon).", "single points in four functionals, with PBE0's charges and bond orders, in the DFT code (16 atoms): 129 s on 8 vCPUs (AMD EPYC).", "PBE0-D3(BJ) relaxations and vibrations, in the DFT code, 2 runs (7 to 9 atoms): 16 to 510 s each on 4 vCPUs (AMD EPYC).", "single points in four functionals, with PBE0's charges and bond orders, in the DFT code, 2 runs (7 to 9 atoms): 31 to 117 s each on 4 vCPUs (AMD EPYC).", "PBE0 single points without and with spin–orbit coupling, in the DFT code, 3 runs (7 to 16 atoms): 17 to 39 s each on 4 vCPUs (AMD EPYC).", "CCSD(T) in a triple-zeta basis, and MP2 in a quadruple-zeta one, in the DFT code (16 atoms): 300 s on 16 vCPUs (AMD EPYC).", "CCSD(T) in a triple-zeta basis, and MP2 in a quadruple-zeta one, in the DFT code, 2 runs (7 to 9 atoms): 28 to 132 s each on 8 vCPUs (AMD EPYC).", "PBE0-D3(BJ) single points of the two unrelaxed fragments, in the DFT code (7 atoms): 14 s on 4 vCPUs (AMD EPYC)."]}